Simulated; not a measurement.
{"formula": "FeNi2Ir", "space_group": "I-4m2", "property": "magnetic ground state among collinear orders", "method": {"name": "r²SCAN", "program": "dft", "known_error": "On metals of V to Ni other than oxides and halides in our tests, it told rightly whether a magnet has a net moment or is an antiferromagnet in 82 of 96, made strong magnets' net moments 14% too large on average, and gave moments to 13 of 22 that have no magnetic order. Its competing phases and elements may have used any of our builds. Put on one zero, their energies agreed within 0.13 meV per atom in nine of ten, but about one magnetic run in fifty ended in another state."}, "notes": ["The moments are spins alone, and a site's is that within a sphere whose radius is about 0.4 of its atom's shortest bond.", "A label such as Ni1 counts that element's sites, in the structure's order.", "The values with spin–orbit coupling rest on a further run, with no atom moved and the spins started along c. All the others leave it out.", "r²SCAN puts the magnetic metals Cr, Fe and Co too low in energy beside many of their compounds, so one that has been made can seem unstable, most of all where that element is among its competing phases.", "Plain r²SCAN's moments in the antiferromagnetic metals that we tested were about right where the measured ones are large, but 1 to 2 μB too high where those are about 2 μB or less. Plain r²SCAN also gives moments, small or large, to many metals that have no magnetic order."], "caution": "Some of these results are doubtful; see the notes after them.", "values": {"magnetic_order": "antiferromagnetic", "kind_of_order_is_decided_in_this_method": true, "net_moment_μB_per_formula_unit": 0.0, "site_moments_μB": {"Fe": [3.12, -3.12], "Ni1": [0.8, -0.8], "Ni2": [0.78, -0.78, 0.0], "Ir": [0.66, -0.66, 0.0]}, "with_spin_orbit": {"sizes_of_spin_moments_μB": {"Fe": 3.11, "Ni": {"from": 0.0, "to": 0.78}, "Ir": {"from": 0.0, "to": 0.63}}}, "without_it_on_the_same_k_points": {"sizes_of_spin_moments_μB": {"Fe": 3.12, "Ni": {"from": 0.0, "to": 0.81}, "Ir": {"from": 0.0, "to": 0.67}}}, "list_of_orders": [{"order": "the ground state's order (spins opposed in none of the Fe–Fe pairs at 3.67 Å and half at 4.41 Å)", "energy_meV_per_magnetic_atom": -15.3}, {"order": "spins opposed in none of the Fe–Fe pairs at 3.67 Å and all at 4.41 Å", "energy_meV_per_magnetic_atom": -2.8}, {"order": "parallel spins", "energy_meV_per_magnetic_atom": 0}, {"order": "spins opposed in half of the Fe–Fe pairs at 3.67 Å and half at 4.41 Å", "energy_meV_per_magnetic_atom": 14.8}, {"order": "spins opposed in all of the Fe–Fe pairs at 3.67 Å and half at 4.41 Å", "energy_meV_per_magnetic_atom": 30}]}, "structure": {"cell": {"a": 3.668, "c": 7.093}, "sites": [["Fe", "2a", 0, 0, 0], ["Ni", "2b", 0, 0, 0.5], ["Ni", "2c", 0, 0.5, 0.25], ["Ir", "2d", 0, 0.5, 0.75]], "relaxed_in": "r²SCAN", "starting_structure": "a calculated one from the Alexandria database"}, "ground_state": {"method": "r²SCAN", "program": "dft", "energy_above_hull_meV_per_atom": 45}, "notes_on_the_results": {"notes": ["By their coarse meshes of k-points, the list's energies can be several meV off.", "Spins are parallel out to 2.59 Å, and opposed in half of the Fe–Ni1 pairs at 3.55 Å and in none of the Fe–Fe pairs at 3.67 Å. The spins form (001) layers 1.8 to 3.5 Å apart, three up and three down.", "This is the lowest state found from ten collinear starts. The list's distances and energies, per magnetic atom, are from rougher runs with fewer k-points, on the structure relaxed from parallel spins. With the two compared states relaxed and with the full k-points, this state lies 17.7 meV per magnetic atom below parallel spins. The list leaves out further states, from +30 up. The atoms that count as magnetic here are all of the Fe and 3/4 of the Ni."]}}